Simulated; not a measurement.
{"formula": "LiMn(CO3)2", "space_group": "P-1", "property": "relaxed structure and formation energy", "method": {"name": "r²SCAN+U (U = 1.7 eV on Mn)", "program": "dft", "known_error": "On oxides and halides with a U in our tests, it missed measured formation enthalpies by 0.03 eV per atom and volumes by 1% on average. Its competing phases and elements may have used any of our builds. Put on one zero, their energies agreed within 0.13 meV per atom in nine of ten, but about one magnetic run in fifty ended in another state."}, "notes": ["A learned potential took the relaxation's first steps, and DFT finished it. No distortion of lower symmetry was looked for, except any that an order of spins or orbitals brings, so the crystal may be unstable against one.", "The hull is built from a list of measured and predicted phases of these elements, in the same method. Most of those were relaxed by a learned potential and then loosely by DFT, which in a few left the potential's cell as it was.", "The energies of the metals with a U, and of O₂, F₂ and Cl₂, each have a shift that is fitted to measured formation enthalpies.", "A label such as O1 counts that element's sites, in the structure's order.", "The formation energy is relative to bcc Li, Mn's fitted energy, graphite and O₂'s fitted energy.", "The relaxed crystal is itself among the listed phases, one from the Materials Project.", "Its gap is called direct or indirect in the zone of the magnetic cell, which is twice as large as the crystal's primitive cell and folds its bands.", "In our tests on oxides, the gap in r²SCAN with a U missed measured ones by 0.5 eV on average, and was about as often too wide as too narrow.", "r²SCAN+U can choose the wrong magnetic order, or give one to a crystal that really has none."], "caution": "Some of these results are doubtful; see the notes after them.", "structure": {"cell": {"a": 4.531, "b": 4.646, "c": 5.608, "alpha": 68.12, "beta": 66.43, "gamma": 61.99}, "sites": [["Li", "1a", 0, 0, 0], ["Mn", "1h", 0.5, 0.5, 0.5], ["C", "2i", 0.2308, 0.2534, 0.2639], ["O", "2i", 0.0505, 0.4784, 0.7294], ["O", "2i", 0.2426, 0.9847, 0.2483], ["O", "2i", 0.4931, 0.73, 0.7327]], "relaxed_in": "r²SCAN+U (U = 1.7 eV on Mn)", "before_relaxation": {"source": "a calculated one from the Materials Project", "space_group": "P-1", "cell": {"a": 4.599, "b": 4.727, "c": 5.732, "alpha": 68.37, "beta": 66.59, "gamma": 61.9}, "sites": [["Li", "1a", 0, 0, 0], ["Mn", "1h", 0.5, 0.5, 0.5], ["C", "2i", 0.2322, 0.2519, 0.2662], ["O", "2i", 0.0472, 0.4817, 0.7279], ["O", "2i", 0.2457, 0.984, 0.2508], ["O", "2i", 0.4926, 0.7312, 0.7313]]}}, "values": {"formation_energy_eV_per_atom": -1.825, "energy_above_hull_meV_per_atom": 0, "band_gap_eV": 1.48, "gap_is_direct": false, "least_direct_gap_eV": 1.53, "density_g_per_cm3": 3.25, "volume_Å3_per_atom": 9.3, "magnetic_order": "antiferromagnetic", "kind_of_order_is_decided_in_this_method": true, "net_moment_μB_per_formula_unit": 0.0, "dimensions_of_bonding": 3, "is_polar": false, "nearest_neighbours_Å": {"C–O": 1.26, "Mn–O": 1.95, "Li–O": 2.06}, "neighbours": {"Li": "6 O (2 at 2.06, 2 at 2.21 and 2 at 2.23 Å) [LiO₆ octahedron, angles 86 to 94°]", "Mn": "6 O (4 at 1.95 and 2 at 2.21 Å) [MnO₆ octahedron, uneven bonds]", "C": "3 O (1 at 1.26 and 2 at 1.30 Å)", "O1": "1 C at 1.30 Å, 1 Mn at 1.95 Å (C–O–Mn 121°) and 1 Li at 2.23 Å", "O2": "1 C at 1.26 Å, 1 Li at 2.06 Å and 1 Mn at 2.21 Å", "O3": "1 C at 1.30 Å, 1 Mn at 1.95 Å (C–O–Mn 123°) and 1 Li at 2.21 Å"}, "shortest_distances_of_other_pairs_Å": {"Li–Mn": 3.64}, "lowest_mixture_of_other_formulas": [{"formula": "CO2", "space_group": "Pa-3", "share_of_atoms": 0.3, "formation_energy_eV_per_atom": -1.463, "structure_is_from": "the Materials Project"}, {"formula": "Li2CO3", "space_group": "C2/c", "share_of_atoms": 0.3, "formation_energy_eV_per_atom": -2.098, "structure_is_from": "the Materials Project"}, {"formula": "MnCO3", "space_group": "R-3c", "share_of_atoms": 0.25, "formation_energy_eV_per_atom": -1.855, "structure_is_from": "the Materials Project"}, {"formula": "MnO2", "space_group": "P4_2/mnm", "share_of_atoms": 0.15, "formation_energy_eV_per_atom": -1.836, "structure_is_from": "the Materials Project"}], "energy_above_that_mixture_meV_per_atom": -18}, "notes_on_the_results": {"notes": ["Through its 6 O, Li shares corners with 6 Mn and 6 C. Through its 6 O, Mn shares corners with 6 Li and 6 C. Through its 3 O, C shares corners with 3 Li and 3 Mn.", "No other structure of this formula was found to lie lower.", "Occupations of the d shells' natural orbitals, out of 1 for each spin, with U = 1.7 eV on Mn: Mn, majority 1.00 × 2, 0.99, 0.98, 0.46 and minority 0.23, 0.14, 0.07, 0.05, 0.04.", "The electrons with a U may settle in several states, and this is the lowest that a search found in this cell."]}, "run_times": {"relaxation_and_ground_state": ["r²SCAN+U single point, 17 runs (spin-polarised): from 6 s (10 atoms, 80 k-points, light settings) to 16 s (20 atoms, 40 k-points, light settings) on 4 vCPUs (AMD EPYC), summing to 3.2 min.", "r²SCAN+U single point, 2 runs (spin-polarised): 13 s (10 atoms, 432 k-points) and 16 s (20 atoms, 216 k-points) on 16 vCPUs (AMD EPYC).", "r²SCAN+U search for the lowest filling of the orbitals, 2 runs (spin-polarised, light settings): 5 s (10 atoms, 36 k-points) and 6 s (20 atoms, 18 k-points) on 4 vCPUs (AMD EPYC).", "r²SCAN+U relaxation (10 atoms, 100 k-points, spin-polarised, 8 steps): 18 s on 16 vCPUs (AMD EPYC).", "r²SCAN+U single point with band energies, 2 runs (20 atoms, 216 k-points, spin-polarised): 24 s (bands at 75 k-points) and 28 s (bands at 201 k-points) on 16 vCPUs.", "Together these used 40 vCPU-minutes."]}}